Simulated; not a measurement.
{"formula": "GeSb2Se4", "space_group": "R-3m", "property": "orbital make-up of the electronic states", "method": {"name": "r²SCAN+rVV10, with Löwdin's projections of the states", "program": "our DFT code", "known_error": "In our tests on 61 crystals, our DFT code and VASP agreed within 0.05 eV on a centre and 1 point on a share nine times in ten, but another choice of orbitals often changes a share by 10 to 60% of itself, and typically moves a centre by 0.1 eV, or by 0.3 for an early metal's d and 0.7 for a metal's p."}, "notes": ["Our DFT code projects the states on free atoms' orbitals, made orthogonal by Löwdin's method, and our own script averages over energy, so counts and shares are approximate.", "A shell's centre is the mean energy of the middle 80% of its filled states, over all its element's atoms, and its marks are the means around their 10% and 90% points. Its count includes its share of the bonds, so a formally empty shell has one too.", "Energies are from the valence-band top, and states are counted down to −17 eV. A shell may have gaps between its marks, so its centre is a mean and needn't be a level. Weight in a distant band can pull a mark far out, and the centre too.", "The shares of the highest filled and the lowest empty state are means over any states that are degenerate with them. Those within 0.3 eV can differ, since a flatter band nearby can outweigh that state.", "The rest of the states lies in shells that aren't named, such as most elements' outer s, or in no orbital, as between the atoms.", "These states are calculated without spin–orbit coupling, which would split Sb 5p and Se 4p, and could mix or swap the make-up of the band edges.", "The remaining notes are on the crystal's structure and ground state.", "The ground state's two gaps alone don't show whether spin–orbit coupling has inverted the bands."], "caution": "The crystal's structure or ground state is in some doubt; see the notes after the results.", "structure": {"cell": {"a": 4.009, "c": 38.682}, "sites": [["Ge", "3a", 0, 0, 0], ["Sb", "6c", 0, 0, 0.4236], ["Se", "6c", 0, 0, 0.1302], ["Se", "6c", 0, 0, 0.2923]], "relaxed_in": "r²SCAN+rVV10", "starting_structure": "a calculated one from the Open Quantum Materials Database"}, "values": {"filled_shells": {"Ge 4s": {"electrons_per_atom": 1.9, "centre_eV": -7.25, "lower_mark_eV": -10.9, "upper_mark_eV": -1.0}, "Ge 4p": {"electrons_per_atom": 1.9, "centre_eV": null, "lower_mark_eV": null, "upper_mark_eV": -1.9}, "Sb 5s": {"electrons_per_atom": 1.9, "centre_eV": -8.89, "lower_mark_eV": -12.9, "upper_mark_eV": -1.6}, "Sb 5p": {"electrons_per_atom": 2.5, "centre_eV": null, "lower_mark_eV": null, "upper_mark_eV": -2.4}, "Se 4p": {"electrons_per_atom": 4.4, "centre_eV": -3.32, "lower_mark_eV": -6.9, "upper_mark_eV": -1.1}}, "shares_within_0.3_eV_of_the_valence_band_top_percent": {"Se 4p": 65, "Sb 5s": 15, "Ge 4s": 6, "Sb 5p": 5, "Ge 4p": 4, "the rest": 5}, "shares_within_0.3_eV_of_the_conduction_band_bottom_percent": {"Sb 5p": 42, "Ge 4p": 24, "Se 4p": 13, "Sb 5s": 2, "the rest": 19}, "shares_of_the_highest_filled_state_percent": {"Se 4p": 69, "Sb 5s": 18, "Ge 4s": 4, "Sb 5p": 3, "the rest": 5}, "shares_of_the_lowest_empty_state_percent": {"Sb 5p": 42, "Ge 4p": 30, "Se 4p": 3, "the rest": 25}}, "ground_state": {"method": "r²SCAN+rVV10", "program": "our DFT code", "energy_above_hull_meV_per_atom": 30, "magnetic_order": "none"}, "notes_on_the_results": {"notes": ["Part of Ge 4p lies far down, among the s bands, which pull its lower mark down to −13.2 eV, and can pull its centre too, which comes out at −4.70 eV, so neither is given as a value.", "Part of Sb 5p lies far down, among the s bands, which pull its lower mark down to −11.6 eV, and can pull its centre too, which comes out at −4.74 eV, so neither is given as a value.", "The remaining notes are on the crystal's structure and ground state.", "In r²SCAN+rVV10, a gap as narrow as this crystal's is often half the real one, or less."]}, "run_times": {"this_property": ["Our DFT code, r²SCAN+rVV10 single point with density of states (7 atoms, 9×9×9 k-mesh, 16×16×16 k-mesh for the density of states): 21 s on 16 vCPUs (AMD EPYC)."]}}